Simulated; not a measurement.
{"formula": "ZnMnGa4Se8", "space_group": "C2", "property": "infrared spectrum", "method": {"name": "r²SCAN+rVV10, from the harmonic vibrations at Γ and the Born charges, with those charges from Berry phases, and with the electronic permittivity in PBEsol+U (U = 3.9 eV on Mn)", "program": "dft", "known_error": "In our tests of r²SCAN on 200 measured infrared and Raman lines of 41 crystals, half of the frequencies were within 1.6% and nine in ten within 7%, soft ones worst, but no intensity was compared with a measurement; none of those tests was on a magnet."}, "notes": ["By symmetry, the optical modes are 18A + 21B, seen in both Raman and infrared spectra.", "Only a few kinds of bond are examined in naming a mode's motion, so it may also stretch others.", "The magnetic order has less symmetry than the atoms, and the modes are averaged over its domains, so any splitting that it causes is left out.", "The lines are at their harmonic, transverse frequencies. Stability away from Γ wasn't calculated. Intensities are areas, averaged over directions and for a mole of the formula as it's written. A relative one has the largest as 100. Brackets give the direction of the field that is absorbed. Only the main shares of the kinetic energy are given.", "The remaining notes are on the crystal's structure and ground state.", "Without a U, the gap in r²SCAN+rVV10 of a compound with moments on an open d shell can be several times too narrow.", "r²SCAN+rVV10 can choose the wrong magnetic order, or give one to a crystal that really has none."], "caution": "Some of these results are doubtful; see the notes after them.", "structure": {"cell": {"a": 7.892, "b": 10.853, "c": 7.894, "beta": 90.03}, "sites": [["Zn", "2a", 0, 0, 0], ["Mn", "2b", 0, 0.4986, 0.5], ["Ga", "2a", 0, 0.4984, 0], ["Ga", "2b", 0, 0.0002, 0.5], ["Ga", "4c", 0.2497, 0.2494, 0.7533], ["Se", "4c", 0.0103, 0.8673, 0.7467], ["Se", "4c", 0.0125, 0.3633, 0.2413], ["Se", "4c", 0.2425, 0.1354, 0.4904], ["Se", "4c", 0.2455, 0.6313, 0.9871]], "relaxed_in": "r²SCAN+rVV10", "starting_structure": "a calculated one from the Alexandria database"}, "values": {"infrared_active_lines": 39, "strongest_line_cm-1": 237, "its_intensity_km_per_mol": 462, "total_intensity_km_per_mol": 2645, "highest_polar_longitudinal_frequency_cm-1": 272, "lines": [{"frequency_cm-1": 46, "symmetry": "A (∥ b)", "relative_intensity": 0, "raman_active": true, "kinetic_energy": "Se 55%, Ga 31%"}, {"frequency_cm-1": 55, "symmetry": "B (⊥ b)", "relative_intensity": 0, "raman_active": true, "kinetic_energy": "Se 52%, Ga 22%"}, {"frequency_cm-1": 60, "symmetry": "A (∥ b)", "relative_intensity": 0, "raman_active": true, "kinetic_energy": "Se 70%, Ga 28%"}, {"frequency_cm-1": 65, "symmetry": "B (⊥ b)", "relative_intensity": 0, "raman_active": true, "kinetic_energy": "Se 50%, Ga 19%, Mn 17%"}, {"frequency_cm-1": 67, "symmetry": "B (⊥ b)", "relative_intensity": 0, "raman_active": true, "kinetic_energy": "Se 60%, Ga 32%"}, {"frequency_cm-1": 77, "symmetry": "A (∥ b)", "relative_intensity": 0, "raman_active": true, "kinetic_energy": "Se 75%, Ga 17%"}, {"frequency_cm-1": 79, "symmetry": "B (⊥ b)", "relative_intensity": 2, "raman_active": true, "kinetic_energy": "Se 62%, Ga 16%"}, {"frequency_cm-1": 79, "symmetry": "B (⊥ b)", "relative_intensity": 2, "raman_active": true, "kinetic_energy": "Se 62%, Ga 16%, Zn 16%"}, {"frequency_cm-1": 91, "symmetry": "A (∥ b)", "relative_intensity": 0, "raman_active": true, "kinetic_energy": "Se 45%, Ga 28%, Zn 27%"}, {"frequency_cm-1": 94, "symmetry": "A (∥ b)", "relative_intensity": 1, "raman_active": true, "kinetic_energy": "Se 46%, Ga 28%, Mn 24%"}, {"frequency_cm-1": 102, "symmetry": "B (⊥ b)", "relative_intensity": 0, "raman_active": true, "kinetic_energy": "Se 59%, Ga 33%"}, {"frequency_cm-1": 104, "symmetry": "B (⊥ b)", "relative_intensity": 0, "raman_active": true, "kinetic_energy": "Se 51%, Ga 41%"}, {"frequency_cm-1": 105, "symmetry": "B (⊥ b)", "relative_intensity": 0, "raman_active": true, "kinetic_energy": "Se 56%, Ga 33%"}, {"frequency_cm-1": 123, "symmetry": "A (∥ b)", "relative_intensity": 18, "raman_active": true, "kinetic_energy": "Se 63%, Ga 36%"}, {"frequency_cm-1": 128, "symmetry": "B (⊥ b)", "relative_intensity": 0, "raman_active": true, "kinetic_energy": "Se 71%, Ga 29%"}, {"frequency_cm-1": 141, "symmetry": "A (∥ b)", "relative_intensity": 0, "raman_active": true, "kinetic_energy": "Se 100%"}, {"frequency_cm-1": 163, "symmetry": "A (∥ b)", "relative_intensity": 0, "raman_active": true, "kinetic_energy": "Se 87%"}, {"frequency_cm-1": 184, "symmetry": "B (⊥ b)", "relative_intensity": 4, "raman_active": true, "kinetic_energy": "Se 72%, Zn 20%"}, {"frequency_cm-1": 184, "symmetry": "A (∥ b)", "relative_intensity": 0, "raman_active": true, "kinetic_energy": "Se 99%"}, {"frequency_cm-1": 191, "symmetry": "A (∥ b)", "relative_intensity": 0, "raman_active": true, "kinetic_energy": "Se 83%"}, {"frequency_cm-1": 194, "symmetry": "B (⊥ b)", "relative_intensity": 24, "raman_active": true, "kinetic_energy": "Zn 54%, Se 42%", "motion": "stretches Zn–Se"}, {"frequency_cm-1": 197, "symmetry": "B (⊥ b)", "relative_intensity": 23, "raman_active": true, "kinetic_energy": "Se 60%, Zn 35%", "motion": "stretches Zn–Se"}, {"frequency_cm-1": 205, "symmetry": "A (∥ b)", "relative_intensity": 0, "raman_active": true, "kinetic_energy": "Se 100%", "motion": "stretches Ga–Se"}, {"frequency_cm-1": 215, "symmetry": "A (∥ b)", "relative_intensity": 30, "raman_active": true, "kinetic_energy": "Se 56%, Zn 40%", "motion": "stretches Zn–Se"}, {"frequency_cm-1": 220, "symmetry": "B (⊥ b)", "relative_intensity": 17, "raman_active": true, "kinetic_energy": "Mn 62%, Se 33%"}, {"frequency_cm-1": 223, "symmetry": "B (⊥ b)", "relative_intensity": 9, "raman_active": true, "kinetic_energy": "Mn 56%, Se 38%"}, {"frequency_cm-1": 226, "symmetry": "A (∥ b)", "relative_intensity": 87, "raman_active": true, "kinetic_energy": "Se 53%, Ga 46%", "motion": "stretches Ga–Se"}, {"frequency_cm-1": 229, "symmetry": "B (⊥ b)", "relative_intensity": 2, "raman_active": true, "kinetic_energy": "Se 57%, Ga 42%", "motion": "stretches Ga–Se"}, {"frequency_cm-1": 235, "symmetry": "B (⊥ b)", "relative_intensity": 74, "raman_active": true, "kinetic_energy": "Ga 53%, Se 45%", "motion": "stretches Ga–Se"}, {"frequency_cm-1": 237, "symmetry": "A (∥ b)", "relative_intensity": 20, "raman_active": true, "kinetic_energy": "Mn 49%, Se 39%"}, {"frequency_cm-1": 237, "symmetry": "B (⊥ b)", "relative_intensity": 100, "raman_active": true, "kinetic_energy": "Ga 51%, Se 49%", "motion": "stretches Ga–Se"}, {"frequency_cm-1": 242, "symmetry": "B (⊥ b)", "relative_intensity": 25, "raman_active": true, "kinetic_energy": "Ga 58%, Se 42%", "motion": "stretches Ga–Se"}, {"frequency_cm-1": 246, "symmetry": "A (∥ b)", "relative_intensity": 2, "raman_active": true, "kinetic_energy": "Ga 52%, Se 46%", "motion": "stretches Ga–Se"}, {"frequency_cm-1": 248, "symmetry": "B (⊥ b)", "relative_intensity": 19, "raman_active": true, "kinetic_energy": "Ga 58%, Se 40%", "motion": "stretches Ga–Se"}, {"frequency_cm-1": 250, "symmetry": "B (⊥ b)", "relative_intensity": 35, "raman_active": true, "kinetic_energy": "Ga 59%, Se 39%", "motion": "stretches Ga–Se"}, {"frequency_cm-1": 250, "symmetry": "B (⊥ b)", "relative_intensity": 38, "raman_active": true, "kinetic_energy": "Ga 61%, Se 39%", "motion": "stretches Ga–Se"}, {"frequency_cm-1": 255, "symmetry": "A (∥ b)", "relative_intensity": 36, "raman_active": true, "kinetic_energy": "Ga 57%, Se 43%", "motion": "stretches Ga–Se"}, {"frequency_cm-1": 257, "symmetry": "A (∥ b)", "relative_intensity": 0, "raman_active": true, "kinetic_energy": "Ga 58%, Se 39%", "motion": "stretches Ga–Se"}, {"frequency_cm-1": 265, "symmetry": "A (∥ b)", "relative_intensity": 1, "raman_active": true, "kinetic_energy": "Ga 59%, Se 39%", "motion": "stretches Ga–Se"}]}, "ground_state": {"method": "r²SCAN+rVV10", "program": "dft", "energy_above_hull_meV_per_atom": 1, "magnetic_order": "antiferromagnetic"}, "notes_on_the_results": {"notes": ["Those differ slightly, which adds to the error of any difference between the runs, and can by itself fail a check.", "HSE06 gave no electronic permittivity. The response to a field didn't converge with the k-points of our usual mesh, and no finer one was run. So PBEsol stood in for HSE06, with a U of 3.9 eV on Mn. In our tests PBEsol+U's value was 8 to 34% above HSE06's in seven magnets, and 81% in one with a narrow gap, so it doesn't compare well with another crystal's in HSE06.", "The second strongest line, at 226 cm⁻¹, is 87% as strong as the strongest, so a small error could make them change places.", "The Born charges, as means over directions and each element's atoms, are 2.08 for Zn, 1.85 for Mn, 2.63 for Ga and −1.81 for Se. A line's dipole needn't follow from the mean Born charges, since their principal values run from −2.40 to −0.96 for Se."]}, "run_times": {"this_property": ["r²SCAN+rVV10 finite-difference Γ-point phonons with their ground state (28 atoms, 24 k-points, spin-polarised): 37 min on 16 vCPUs (AMD EPYC).", "r²SCAN+rVV10 single point with Berry-phase polarisation, 85 runs (28 atoms, 45 k-points, spin-polarised): 55 s to 2.6 min each on 16 vCPUs, summing to 1.8 h.", "HSE06 single point (28 atoms, 12 k-points, spin-polarised): 1.9 min on 16 vCPUs (AMD EPYC).", "HSE06 DFPT permittivity and Born charges with their ground state (28 atoms, 12 k-points, spin-polarised): 78 min on 32 vCPUs (AMD EPYC).", "PBEsol+U single point, 2 runs (28 atoms, spin-polarised): 17 s (16 k-points) and 31 s (72 k-points) on 16 vCPUs.", "PBEsol+U single point with band energies, 3 runs (28 atoms, 72 k-points, spin-polarised): from 73 s (bands at 22 k-points) to 2.5 min (bands at 30 k-points) on 16 vCPUs, summing to 5.8 min.", "PBEsol+U DFPT permittivity and Born charges with their ground state (28 atoms, 12 k-points, spin-polarised): 6.9 min on 16 vCPUs (AMD EPYC).", "PBEsol+U DFPT permittivity and Born charges with their ground state (28 atoms, 24 k-points, 72-point k-mesh for the density and further k-points of its own for the field's response, spin-polarised): 9.6 min on 32 vCPUs (Intel Xeon).", "Together these used 90 vCPU-hours."]}}